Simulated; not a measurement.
{"formula": "Bi3SbO7", "space_group": "P-1", "property": "point defect", "of": {"defect": "N on O's site", "site": ["O", "2i", 0.0942, 0.9279, 0.2687]}, "method": {"name": "r²SCAN supercell at one k-point, searched from several starting structures in PBEsol, relaxed in VASP, given its energies by single points in our DFT code, corrected for its size, and set against HSE06's band edges", "program": "VASP 6.6.1 for the supercells' structures, with our DFT code for their energies, our DFT code for the band edges and the permittivity, and pydefect 0.10.1 for the correction", "known_error": "Twenty-four acceptors' levels were 0.26 eV from measured ones on average, and mostly too deep; formation energies were 0.5 eV off for Schottky and Frenkel pairs, nearly all in halides, and a like calculation of neutral oxygen vacancies was 0.8 eV off. All those tests but the oxygen vacancies' had VASP's energies for the supercells, and not our DFT code's. The cells weren't relaxed again in our DFT code, which would usually change the energies only slightly. A capture's relaxation and emission peak are more sensitive to that."}, "notes": ["Charges from +1 to −1 were calculated, in a supercell of 66 atoms whose images lie 10.0 Å apart. There, at one mean-value k-point, away from Γ, VASP relaxed eleven defect structures with PBEsol, and then, with r²SCAN, the best at each charge that the defect held. A relaxation stops, often at its first step in the second functional, once it is predicted to gain under 4 meV more in the first or 8 meV in the second, and that gain is counted. One that runs out of steps may have up to 50 meV left. The size correction (after Kumagai and Oba) uses a static permittivity of 18 to 54 by axis. Of three sites it is on the one that is lowest at a charge of −1, by 0.28 and 0.30 eV in PBEsol. Its other charges were started only there, and on another site its levels may differ. Of the seven sites that O has, only three were calculated.", "N₂ and O₂ are taken as no richer than at 1000 K and 1 bar, and all else is at 0 K.", "The remaining notes are on the crystal's structure and ground state.", "With spin–orbit coupling a gap in r²SCAN is usually too narrow, so it needn't be nearer the real one than the gap without."], "structure": {"cell": {"a": 6.643, "b": 7.032, "c": 7.62, "alpha": 73.5, "beta": 89.24, "gamma": 75.84}, "sites": [["Bi", "2i", 0.2611, 0.543, 0.3678], ["Bi", "2i", 0.2647, 0.4962, 0.8777], ["Bi", "2i", 0.4883, 0.009, 0.2557], ["Sb", "1a", 0, 0, 0], ["Sb", "1b", 0, 0, 0.5], ["O", "2i", 0.0942, 0.9279, 0.2687], ["O", "2i", 0.1118, 0.7026, 0.6189], ["O", "2i", 0.1141, 0.7017, 0.0355], ["O", "2i", 0.2738, 0.0576, 0.524], ["O", "2i", 0.2741, 0.0499, 0.9424], ["O", "2i", 0.4703, 0.3775, 0.1839], ["O", "2i", 0.4722, 0.3381, 0.6371]], "relaxed_in": "r²SCAN", "starting_structure": "a measured one from the Crystallography Open Database"}, "values": {"host_band_gap_eV": 3.53, "stable_charges": [1, 0, -1], "transition_levels": [{"charges": "+1/0", "above_valence_band_eV": null, "below_conduction_band_eV": null}, {"charges": "0/-1", "above_valence_band_eV": null, "below_conduction_band_eV": null}], "formation_energy_with_fermi_level_at_valence_band_top_eV": {"+1": null, "0": 3.4, "-1": 4.31}, "formation_energy_with_fermi_level_in_mid_gap_eV": 2.55, "growth_for_these_energies": {"favours_the_defect": "most", "chemical_potentials_from_elements_at_0_K_eV": {"N": -1.03, "O": -2.19}, "in_equilibrium_with": ["elemental Bi", "N₂ gas at 1000 K and 1 bar", "solid BiSbO₄ from the Materials Project"]}, "unpaired_electrons": {"+1": null, "0": 1, "-1": 0}, "capture_of_a_carrier": {"charge_before": 0, "captures": "electron", "zero_phonon_line_eV": 2.62, "relaxation_energy_eV": 0.65, "mean_phonon_energy_meV": 57, "huang_rhys_factor": null, "classical_barrier_to_nonradiative_capture_eV": null, "emission_peak_if_radiative_eV": 1.97, "emission_width_at_300_K_eV": 0.51}}, "ground_state": {"method": "r²SCAN", "program": "our DFT code", "energy_above_hull_meV_per_atom": 0, "magnetic_order": "none"}, "notes_on_the_results": {"notes": ["Aligned by the mean electrostatic potential, HSE06's valence-band top lies 0.51 eV below r²SCAN's, and its conduction-band bottom 0.22 eV above r²SCAN's, whose gap is 2.80 eV with the supercell's settings. These values leave out spin–orbit coupling, which narrows the ground state's gap by 0.25 eV. Unless it is said below, a deep level stays put while those edges move, so its depth changes by that edge's shift.", "The formation energies and levels are from single points in our DFT code with r²SCAN, at the same k-point, on the structures that VASP relaxed: the perfect cell's and the defect's at charges of +1, 0 and −1, and also as the trapped hole distorts it. The elements' energies are our DFT code's too, as the chemical potentials are. The structures, the spins, the orbitals that decide which states count and the relaxation that follows a capture are VASP's. So are r²SCAN's own gap and band edges above, and the energy by which the perfect crystal traps a carrier, which therefore compares only roughly with the energies here.", "At a charge of −1, it has 2 Sb at 2.03 Å and 1 Bi at 2.33 Å, where O had 2 Sb at 2.03 Å and 1 Bi at 2.55 Å. At a charge of 0, with one unpaired electron and 40% of the atoms' spin on one N, it has 2 Sb at 2.07 Å and 2 Bi at 2.40 to 2.55 Å, where O had 2 Sb at 2.03 Å and 1 Bi at 2.55 Å. At a charge of +1, it has 2 Sb at 2.08 Å and 2 Bi at 2.36 to 2.45 Å, where O had 2 Sb at 2.03 Å and 1 Bi at 2.55 Å, and lies 0.3 Å off the site.", "At a charge of 0 the defect can capture an electron from the conduction-band bottom, which frees 2.62 eV. The atoms then move, by 2.3 amu^½ Å in mass-weighted distance, and give 0.65 eV to phonons, so the emission peaks at 1.97 eV. Of that relaxation, 0.29 eV is the correction for the cell's size, mostly for the ions' polarisation beyond it. The motion and its forces are only those within the cell. By the forces that set off that motion, the phonons' mean energy is 57 meV. That makes the band 0.45 eV wide at half its height in the cold, and 0.51 eV at 300 K. The classical barrier to capture and the Huang–Rhys factor are too sensitive to the small forces that were left on the initial structure to be given. Any error in HSE06's gap passes into these energies. Stiff modes rule the phonons' mean energy, so a Huang–Rhys factor made from it would be a lower bound. The electron is taken from its band's edge, though by this method it first traps itself in this crystal, by perhaps 0.17 eV, which would lower the zero-phonon line by as much. In our tests in GaN, this method's emission peaks were 0.15 to 0.9 eV too low.", "The charge 0 came out stable by no more than this method's error, so it may not be stable at all. Only the nearest neighbours are listed, so longer bonds may be left out. In such a compound of Bi, HSE06's gap may be too wide as well as too narrow, and the levels' depths err with it. The edges' error also passes into the formation energies of charged states, and of those with a shallow or localised carrier.", "With two or more holes, this defect may have a lower structure than the search found, since the atoms around it can then bond or move in more ways than were tried. So the values that this is likeliest to change aren't given, and the others are for the structures that were found.", "The remaining notes are on the crystal's structure and ground state.", "Without spin–orbit coupling, a wide gap in r²SCAN of an oxide of Bi is typically within about 10% of the measured edge of absorption."]}, "run_times": {"this_property": ["Our DFT code, r²SCAN single point (22 atoms, 36 k-points): 13 s on 4 vCPUs (Intel Xeon 6975P-C).", "Our DFT code, HSE06 single point with band energies (22 atoms, 36 k-points, bands at 3 k-points): 4.4 min on 16 vCPUs (AMD EPYC).", "Our DFT code, r²SCAN single point with band energies (22 atoms, 60 k-points, bands at 4 k-points): 10 s on 16 vCPUs (AMD EPYC).", "Our DFT code, r²SCAN DFPT Γ-point phonons, permittivity and Born charges with their ground state (22 atoms, 48 k-points, further k-points of its own for the field's response): 2.1 min on 16 vCPUs (AMD EPYC).", "pydefect, finite-size charge corrections, 20 runs: 2 to 4 s each on 4 vCPUs (AMD EPYC), summing to 54 s.", "Our DFT code, r²SCAN single point, 5 runs (66 atoms, 1 k-point): from 24 s (charged cell) to 44 s (spin-polarised) on 4 vCPUs (Intel Xeon), summing to 2.4 min.", "Our DFT code, r²SCAN single point with band energies (22 atoms, 60 k-points, bands at 13 k-points): 44 s on 4 vCPUs (Intel Xeon).", "Its runs, timed or not, include those on the perfect crystal, and any on an element, but not those behind its hull of competing phases."]}}